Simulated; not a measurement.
{"formula": "CsB3O5", "space_group": "P2_12_12_1", "property": "an insulator's gap by GW with its levels iterated, and r²SCAN's screening held", "method": {"name": "evGW₀, starting from the crystal as relaxed in r²SCAN", "program": "VASP 6.6.1; our DFT code", "as_run": ["evGW₀, by VASP on top of our DFT code's G₀W₀, on the structure that r²SCAN relaxed in our DFT code, without spin–orbit coupling or phonons. The levels in G are iterated, while the orbitals and the screening stay r²SCAN's."], "by_quantity": ["band gap, least direct gap: evGW₀"], "in_general": "The quasiparticle levels are put back into the Green's function until they reproduce themselves, while the orbitals and the screening stay r²SCAN's. That suits s and p semiconductors, and fails where r²SCAN's bands are poor. Spin–orbit coupling and phonons are left out. On nine simple solids it missed measured gaps, with phonons' effect removed, by 0.1 eV on average and 0.4 at worst. Our DFT code calculates the first step and VASP the further cycles. Our own scripts extrapolate the first step in plane waves and k-points, add the cycles' change, and interpolate onto denser bands."}, "notes": ["evGW₀, by VASP on top of our DFT code's G₀W₀, on the structure that r²SCAN relaxed in our DFT code, without spin–orbit coupling or phonons. The levels in G are iterated, while the orbitals and the screening stay r²SCAN's."], "values": {"band_gap_by_evGW₀_in_eV": 9.2, "least_direct_gap_by_evGW₀_in_eV": 9.24}, "structure": {"cell": {"a": 6.047, "b": 8.48, "c": 9.599}, "sites": [["Cs", "4a", 0.0072, 0.2359, 0.1326], ["B", "4a", 0.0306, 0.9255, 0.8038], ["B", "4a", 0.071, 0.1472, 0.6445], ["B", "4a", 0.2364, 0.6275, 0.033], ["O", "4a", 0.0447, 0.7697, 0.7745], ["O", "4a", 0.0891, 0.5619, 0.944], ["O", "4a", 0.1277, 0.4804, 0.6026], ["O", "4a", 0.1682, 0.03, 0.7387], ["O", "4a", 0.2502, 0.2159, 0.5608]], "relaxed_in": "r²SCAN", "starting_structure": "a measured one from the Crystallography Open Database"}, "notes_on_the_results": {"notes": ["Band gap by evGW₀: 9.20 eV, indirect, from the zone-boundary point k = (0, 0.5, 0) to Γ. The least direct gap is 9.24 eV, at Γ. Other k-points, in another valley or along a flat band, lie so near an edge in energy that whether the gap is direct is too close to tell. Taken at face value, the valence band is 0.03 eV lower at the zone-boundary point k = (0, 0.5, 0.5) than at the zone-boundary point k = (0, 0.5, 0). Here k is in the reciprocal axes of the conventional cell.", "Between the two edge states r²SCAN gives a gap of 6.15 eV, one step of GW from it gives 8.85 and evGW₀ gives 9.20.", "One step keeps only the share Z of the correction, 0.81 at the top and 0.88 at the bottom, and iterating the levels restores part of the rest.", "Convergence: the first step is our DFT code's, extrapolated in its k-mesh and basis, with a remainder that is fitted to higher cutoffs in small cells. What the cycles add to it is VASP's, on 4 k-points with the screening cut off at 100 eV. The numerical error is about ±0.14 eV, its largest part from the first step's extrapolations."], "on_the_method": {"caveats": ["The numerical error is about ±0.14 eV, its largest part from the first step's extrapolations."], "uncertainty_of_the_calculation": {"band gap": "0.14 eV"}}}, "run_times": {"this_calculation": ["Our DFT code, G₀W₀@r²SCAN quasiparticle energies with their ground state, 3 runs (36 atoms): from 75 s (16 k-points, 1,214 bands, 100 eV screening cutoff) to 90 s (8 k-points, 1,214 bands, 100 eV screening cutoff) on 16 vCPUs, summing to 4.2 min.", "Our DFT code, G₀W₀@r²SCAN quasiparticle energies with their ground state, 2 runs (36 atoms, 2 k-points): 36 s (1,214 bands, 100 eV screening cutoff) and 2.1 min (1,299 bands, 105 eV screening cutoff) on 4 vCPUs (AMD EPYC).", "Our DFT code, G₀W₀@r²SCAN quasiparticle energies with their ground state (36 atoms, 2 k-points, 4,782 bands, 260 eV screening cutoff): 2.4 min on 60 vCPUs (AMD EPYC).", "Our DFT code, r²SCAN single point with band energies (36 atoms, 24 k-points, bands at 2 k-points): 13 s on 4 vCPUs (AMD EPYC)."]}}